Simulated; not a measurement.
{"material": "amorphous Si₀.₈B₀.₂O₁.₉ on 4H-SiC", "family": "amorphous insulators on GaN and silicon carbide", "design": {"channel": "4H-SiC", "host": "Si", "guest": "B", "share": 0.2, "nitrogen": 0}, "what": "one periodic stack of amorphous Si₀.₈B₀.₂O₁.₉ and 4H-SiC(0001), with two interfaces", "formula": "B8C120H24O88Si152", "method": "Quenched from the melt with the learned potential PET-MAD, and partly relaxed in r²SCAN with the channel's inner planes held. The barriers use this stack's line-up, HSE06 edges for the channel, and dielectric-dependent PBE0 edges for the vibrating glass. The channel is two mirrored halves, whose backs are capped with hydrogen and face each other across a gap.", "check_against_measurements": {"summary": "Barriers for holes were compared with 18 photoemission values from three groups, mostly of simple oxides on GaN. A change of insulator within one group's values was 0.63 eV off, against 1.03 eV for predicting no change, but among the metal oxides alone it was hardly better than predicting no change. Barriers for electrons failed the same check (1.6 eV off, no better than no change), and oxynitrides, the interface's own dipole and the other properties are unchecked.", "properties": {"barrier for holes": {"bar": "missed, with an error in a change of 0.63 eV, where 0.5 was allowed and predicting no change gives 1.03", "least_change_taken_as_resolved": "0.65 eV"}}, "failed": {"barrier for electrons": "an error in a change of 1.63 eV, against a bar of 0.50 and 1.60 for predicting no change"}}, "known_limit": "Against 12 measured cases on GaN and SiC, ten of this method's conduction edges were within about 0.8 eV, as often high as low. MgO's was about 3 eV too low, and that of an oxide of Al and Ti 1.5 eV too high. So a change in the barrier for electrons between insulators was no better than predicting none.", "caveats": ["By our own rule, a cell is partly crystallised if its cations' strongest Bragg peak is over half a perfect crystal's. Glassy ones have 0.15 to 0.4 of it, and some lie between.", "The hybrid's gaps of these glasses can miss those of real films by about 2 eV either way. Silica's is 9.9 eV against a measured 8.9 (Afanas'ev and Stesmans, 2000), and MgO's barriers on GaN are 2.3 eV for holes and 0.1 for electrons, against a measured 1.2 and 2.8 (Supardan and colleagues, 2019)."], "against_photoemission": "This very pair wasn't compared. In the check's SiO₂ on 4H-SiC, the insulator's conduction edge over the channel's valence edge is 0.13 eV above one group's measured value, and the barrier for holes is 0.88 eV above one group's measured value. This design may miss by another amount.", "quench_ps": 13.8, "partly_crystallised": false, "strongest_bragg_peak_of_the_cations": 0.214, "barriers_ev": {"electrons": 3.03, "holes": 3.951}, "r2scan_gap_at_one_k_point_ev": 2.923, "largest_force_left_ev_angstrom": 0.042, "structure_from_learned_potential": {"lattice_angstrom": [[9.228, 5.328, 0.0], [-9.228, 5.328, 0.0], [0.0, 0.0, 47.616]], "sites_fractional": [["Si", 0.0005, 0.4996, 0.5758], ["Si", 0.1721, 0.8372, 0.5758], ["Si", 0.9983, 0.0006, 0.5748], ["Si", 0.1739, 0.3381, 0.5755], ["Si", 0.3407, 0.6744, 0.5752], ["Si", 0.335, 0.173, 0.5762], ["Si", 0.5047, 0.5022, 0.5752], ["Si", 0.6622, 0.8373, 0.5767], ["Si", 0.5007, 0.0037, 0.5716], ["Si", 0.6701, 0.3249, 0.575], ["Si", 0.8384, 0.6642, 0.5776], ["Si", 0.8416, 0.164, 0.5748], ["C", 0.1683, 0.6677, 0.563], ["C", 0.3338, 0.0059, 0.5619], ["C", 0.1677, 0.1684, 0.5623], ["C", 0.3383, 0.5046, 0.5622], ["C", 0.5013, 0.8374, 0.5604], ["C", 0.5051, 0.3339, 0.5626], ["C", 0.6718, 0.671, 0.5648], ["C", 0.8319, 0.9964, 0.5614], ["C", 0.6735, 0.1645, 0.561], ["C", 0.833, 0.4975, 0.5626], ["C", 0.002, 0.8334, 0.5635], ["C", 0.0051, 0.3355, 0.5629], ["Si", 0.1668, 0.6667, 0.523], ["Si", 0.3326, 0.0012, 0.5223], ["Si", 0.167, 0.167, 0.5227], ["Si", 0.334, 0.5008, 0.5226], ["Si", 0.5005, 0.8338, 0.5218], ["Si", 0.5008, 0.3333, 0.5228], ["Si", 0.668, 0.6678, 0.5236], ["Si", 0.8323, 0.9989, 0.5223], ["Si", 0.6684, 0.1663, 0.5218], ["Si", 0.8329, 0.4996, 0.5228], ["Si", 1.0, 0.8329, 0.5232], ["Si", 0.0012, 0.3339, 0.5228], ["C", 0.1667, 0.5, 0.5095], ["C", 0.3333, 0.8333, 0.5095], ["C", 0.1667, 1.0, 0.5095], ["C", 0.3333, 0.3333, 0.5095], ["C", 0.5, 0.6667, 0.5095], ["C", 0.5, 0.1667, 0.5095], ["C", 0.6667, 0.5, 0.5095], ["C", 0.8333, 0.8333, 0.5095], ["C", 0.6667, 1.0, 0.5095], ["C", 0.8333, 0.3333, 0.5095], ["C", 0.0, 0.6667, 0.5095], ["C", 0.0, 0.1667, 0.5095], ["Si", 0.1667, 0.5, 0.4698], ["Si", 0.3333, 0.8333, 0.4698], ["Si", 0.1667, 1.0, 0.4698], ["Si", 0.3333, 0.3333, 0.4698], ["Si", 0.5, 0.6667, 0.4698], ["Si", 0.5, 0.1667, 0.4698], ["Si", 0.6667, 0.5, 0.4698], ["Si", 0.8333, 0.8333, 0.4698], ["Si", 0.6667, 1.0, 0.4698], ["Si", 0.8333, 0.3333, 0.4698], ["Si", 0.0, 0.6667, 0.4698], ["Si", 0.0, 0.1667, 0.4698], ["C", 0.1667, 0.6667, 0.4565], ["C", 0.3333, 0.0, 0.4565], ["C", 0.1667, 0.1667, 0.4565], ["C", 0.3333, 0.5, 0.4565], ["C", 0.5, 0.8333, 0.4565], ["C", 0.5, 0.3333, 0.4565], ["C", 0.6667, 0.6667, 0.4565], ["C", 0.8333, 0.0, 0.4565], ["C", 0.6667, 0.1667, 0.4565], ["C", 0.8333, 0.5, 0.4565], ["C", 0.0, 0.8333, 0.4565], ["C", 0.0, 0.3333, 0.4565], ["Si", 0.1667, 0.6667, 0.4169], ["Si", 0.3333, 0.0, 0.4169], ["Si", 0.1667, 0.1667, 0.4169], ["Si", 0.3333, 0.5, 0.4169], ["Si", 0.5, 0.8333, 0.4169], ["Si", 0.5, 0.3333, 0.4169], ["Si", 0.6667, 0.6667, 0.4169], ["Si", 0.8333, 0.0, 0.4169], ["Si", 0.6667, 0.1667, 0.4169], ["Si", 0.8333, 0.5, 0.4169], ["Si", 0.0, 0.8333, 0.4169], ["Si", 0.0, 0.3333, 0.4169], ["C", 1.0, 0.5, 0.4038], ["C", 0.1667, 0.8333, 0.4038], ["C", 0.0, 0.0, 0.4038], ["C", 0.1667, 0.3333, 0.4038], ["C", 0.3333, 0.6667, 0.4038], ["C", 0.3333, 0.1667, 0.4038], ["C", 0.5, 0.5, 0.4038], ["C", 0.6667, 0.8333, 0.4038], ["C", 0.5, 1.0, 0.4038], ["C", 0.6667, 0.3333, 0.4038], ["C", 0.8333, 0.6667, 0.4038], ["C", 0.8333, 0.1667, 0.4038], ["Si", 1.0, 0.5, 0.364], ["Si", 0.1667, 0.8333, 0.364], ["Si", 0.0, 0.0, 0.364], ["Si", 0.1667, 0.3333, 0.364], ["Si", 0.3333, 0.6667, 0.364], ["Si", 0.3333, 0.1667, 0.364], ["Si", 0.5, 0.5, 0.364], ["Si", 0.6667, 0.8333, 0.364], ["Si", 0.5, 1.0, 0.364], ["Si", 0.6667, 0.3333, 0.364], ["Si", 0.8333, 0.6667, 0.364], ["Si", 0.8333, 0.1667, 0.364], ["C", 0.1667, 0.6667, 0.3508], ["C", 0.3333, 0.0, 0.3508], ["C", 0.1667, 0.1667, 0.3508], ["C", 0.3333, 0.5, 0.3508], ["C", 0.5, 0.8333, 0.3508], ["C", 0.5, 0.3333, 0.3508], ["C", 0.6667, 0.6667, 0.3508], ["C", 0.8333, 0.0, 0.3508], ["C", 0.6667, 0.1667, 0.3508], ["C", 0.8333, 0.5, 0.3508], ["C", 0.0, 0.8333, 0.3508], ["C", 0.0, 0.3333, 0.3508], ["H", 0.1667, 0.6667, 0.3283], ["H", 0.3333, 0.0, 0.3283], ["H", 0.1667, 0.1667, 0.3283], ["H", 0.3333, 0.5, 0.3283], ["H", 0.5, 0.8333, 0.3283], ["H", 0.5, 0.3333, 0.3283], ["H", 0.6667, 0.6667, 0.3283], ["H", 0.8333, 0.0, 0.3283], ["H", 0.6667, 0.1667, 0.3283], ["H", 0.8333, 0.5, 0.3283], ["H", 0.0, 0.8333, 0.3283], ["H", 0.0, 0.3333, 0.3283], ["Si", 0.0006, 0.5051, 0.0], ["Si", 0.1649, 0.8347, 0.0012], ["Si", 0.0011, 0.0055, 0.0018], ["Si", 0.1654, 0.3344, 0.0003], ["Si", 0.3289, 0.6703, 0.9987], ["Si", 0.3317, 0.17, 0.0013], ["Si", 0.5043, 0.5032, 0.9994], ["Si", 0.6689, 0.8336, 0.0], ["Si", 0.4966, 0.0055, 0.9995], ["Si", 0.6675, 0.3396, 1.0], ["Si", 0.8342, 0.6698, 0.0018], ["Si", 0.8195, 0.1656, 0.9959], ["C", 0.166, 0.6685, 0.0145], ["C", 0.331, 0.0021, 0.0134], ["C", 0.167, 0.171, 0.0152], ["C", 0.3348, 0.5043, 0.0113], ["C", 0.4994, 0.8363, 0.0114], ["C", 0.5, 0.3358, 0.0133], ["C", 0.6664, 0.6683, 0.0142], ["C", 0.8313, 0.0053, 0.012], ["C", 0.6634, 0.1706, 0.0127], ["C", 0.8342, 0.5023, 0.0139], ["C", 0.9993, 0.8368, 0.0137], ["C", 0.9938, 0.332, 0.0107], ["Si", 0.1666, 0.6667, 0.0533], ["Si", 0.3331, 0.0003, 0.053], ["Si", 0.1669, 0.1676, 0.0537], ["Si", 0.3339, 0.501, 0.0522], ["Si", 0.4996, 0.8336, 0.0521], ["Si", 0.5002, 0.3339, 0.0529], ["Si", 0.6663, 0.6668, 0.0533], ["Si", 0.8328, 0.0018, 0.0524], ["Si", 0.6667, 0.1676, 0.0525], ["Si", 0.8336, 0.5001, 0.0532], ["Si", 0.9999, 0.8337, 0.0533], ["Si", 0.9979, 0.3321, 0.0519], ["C", 0.1667, 0.5, 0.066], ["C", 0.3333, 0.8333, 0.066], ["C", 0.1667, 1.0, 0.066], ["C", 0.3333, 0.3333, 0.066], ["C", 0.5, 0.6667, 0.066], ["C", 0.5, 0.1667, 0.066], ["C", 0.6667, 0.5, 0.066], ["C", 0.8333, 0.8333, 0.066], ["C", 0.6667, 1.0, 0.066], ["C", 0.8333, 0.3333, 0.066], ["C", 0.0, 0.6667, 0.066], ["C", 0.0, 0.1667, 0.066], ["Si", 0.1667, 0.5, 0.1058], ["Si", 0.3333, 0.8333, 0.1058], ["Si", 0.1667, 1.0, 0.1058], ["Si", 0.3333, 0.3333, 0.1058], ["Si", 0.5, 0.6667, 0.1058], ["Si", 0.5, 0.1667, 0.1058], ["Si", 0.6667, 0.5, 0.1058], ["Si", 0.8333, 0.8333, 0.1058], ["Si", 0.6667, 1.0, 0.1058], ["Si", 0.8333, 0.3333, 0.1058], ["Si", 0.0, 0.6667, 0.1058], ["Si", 0.0, 0.1667, 0.1058], ["C", 0.1667, 0.6667, 0.119], ["C", 0.3333, 0.0, 0.119], ["C", 0.1667, 0.1667, 0.119], ["C", 0.3333, 0.5, 0.119], ["C", 0.5, 0.8333, 0.119], ["C", 0.5, 0.3333, 0.119], ["C", 0.6667, 0.6667, 0.119], ["C", 0.8333, 0.0, 0.119], ["C", 0.6667, 0.1667, 0.119], ["C", 0.8333, 0.5, 0.119], ["C", 0.0, 0.8333, 0.119], ["C", 0.0, 0.3333, 0.119], ["Si", 0.1667, 0.6667, 0.1586], ["Si", 0.3333, 0.0, 0.1586], ["Si", 0.1667, 0.1667, 0.1586], ["Si", 0.3333, 0.5, 0.1586], ["Si", 0.5, 0.8333, 0.1586], ["Si", 0.5, 0.3333, 0.1586], ["Si", 0.6667, 0.6667, 0.1586], ["Si", 0.8333, 0.0, 0.1586], ["Si", 0.6667, 0.1667, 0.1586], ["Si", 0.8333, 0.5, 0.1586], ["Si", 0.0, 0.8333, 0.1586], ["Si", 0.0, 0.3333, 0.1586], ["C", 1.0, 0.5, 0.1717], ["C", 0.1667, 0.8333, 0.1717], ["C", 0.0, 0.0, 0.1717], ["C", 0.1667, 0.3333, 0.1717], ["C", 0.3333, 0.6667, 0.1717], ["C", 0.3333, 0.1667, 0.1717], ["C", 0.5, 0.5, 0.1717], ["C", 0.6667, 0.8333, 0.1717], ["C", 0.5, 1.0, 0.1717], ["C", 0.6667, 0.3333, 0.1717], ["C", 0.8333, 0.6667, 0.1717], ["C", 0.8333, 0.1667, 0.1717], ["Si", 1.0, 0.5, 0.2115], ["Si", 0.1667, 0.8333, 0.2115], ["Si", 0.0, 0.0, 0.2115], ["Si", 0.1667, 0.3333, 0.2115], ["Si", 0.3333, 0.6667, 0.2115], ["Si", 0.3333, 0.1667, 0.2115], ["Si", 0.5, 0.5, 0.2115], ["Si", 0.6667, 0.8333, 0.2115], ["Si", 0.5, 1.0, 0.2115], ["Si", 0.6667, 0.3333, 0.2115], ["Si", 0.8333, 0.6667, 0.2115], ["Si", 0.8333, 0.1667, 0.2115], ["C", 0.1667, 0.6667, 0.2248], ["C", 0.3333, 0.0, 0.2248], ["C", 0.1667, 0.1667, 0.2248], ["C", 0.3333, 0.5, 0.2248], ["C", 0.5, 0.8333, 0.2248], ["C", 0.5, 0.3333, 0.2248], ["C", 0.6667, 0.6667, 0.2248], ["C", 0.8333, 0.0, 0.2248], ["C", 0.6667, 0.1667, 0.2248], ["C", 0.8333, 0.5, 0.2248], ["C", 0.0, 0.8333, 0.2248], ["C", 0.0, 0.3333, 0.2248], ["H", 0.1667, 0.6667, 0.2472], ["H", 0.3333, 0.0, 0.2472], ["H", 0.1667, 0.1667, 0.2472], ["H", 0.3333, 0.5, 0.2472], ["H", 0.5, 0.8333, 0.2472], ["H", 0.5, 0.3333, 0.2472], ["H", 0.6667, 0.6667, 0.2472], ["H", 0.8333, 0.0, 0.2472], ["H", 0.6667, 0.1667, 0.2472], ["H", 0.8333, 0.5, 0.2472], ["H", 0.0, 0.8333, 0.2472], ["H", 0.0, 0.3333, 0.2472], ["Si", 0.497, 0.8652, 0.6262], ["O", 0.8956, 0.9964, 0.7818], ["Si", 0.3455, 0.351, 0.6235], ["O", 0.3015, 0.6725, 0.9644], ["O", 0.1621, 0.8185, 0.9671], ["O", 0.6254, 0.0186, 0.6451], ["O", 0.3544, 0.0888, 0.7055], ["O", 0.3753, 0.3795, 0.767], ["O", 0.8105, 0.9214, 0.687], ["Si", 0.1215, 0.6758, 0.8435], ["O", 0.8546, 0.6479, 0.6118], ["O", 0.6742, 0.741, 0.729], ["O", 0.5139, 0.4448, 0.8857], ["B", 0.4633, 0.0402, 0.892], ["O", 0.2156, 0.9574, 0.6599], ["O", 0.1469, 0.1539, 0.9227], ["Si", 0.6187, 0.0767, 0.9411], ["Si", 0.0042, 0.3524, 0.7185], ["Si", 0.2796, 0.204, 0.7761], ["O", 0.1688, 0.315, 0.9662], ["O", 0.385, 0.4193, 0.7105], ["Si", 0.9039, 0.1165, 0.8624], ["O", 0.4291, 0.9547, 0.8124], ["O", 0.8934, 0.4918, 0.7865], ["O", 0.7561, 0.9663, 0.8667], ["O", 0.3701, 0.71, 0.6084], ["Si", 0.9232, 0.5693, 0.6319], ["O", 0.5374, 0.5065, 0.9653], ["O", 0.573, 0.1343, 0.9131], ["Si", 0.1565, 0.6758, 0.9527], ["O", 0.8068, 0.8226, 0.8252], ["O", 0.6123, 0.938, 0.9266], ["O", 0.8545, 0.9348, 0.9209], ["O", 0.501, 0.9849, 0.8676], ["Si", 0.1928, 0.9755, 0.6931], ["O", 0.9839, 0.0119, 0.6087], ["O", 0.636, 0.8514, 0.6104], ["Si", 0.8264, 0.8277, 0.7915], ["O", 0.3635, 0.8314, 0.6491], ["O", 0.1355, 0.6867, 0.9196], ["B", 0.7092, 0.2452, 0.7422], ["O", 0.7176, 0.5473, 0.9198], ["O", 0.7791, 0.2844, 0.8237], ["O", 0.2904, 0.722, 0.846], ["Si", 0.448, 0.8377, 0.729], ["Si", 0.6546, 0.7987, 0.6984], ["O", 0.6864, 0.8264, 0.9665], ["O", 0.4928, 0.0085, 0.6068], ["O", 0.4947, 0.0242, 0.9655], ["O", 0.7738, 0.1522, 0.9614], ["O", 0.1481, 0.38, 0.7364], ["Si", 0.6084, 0.148, 0.6313], ["Si", 0.1294, 0.6797, 0.7222], ["B", 0.3587, 0.0318, 0.8095], ["Si", 0.5597, 0.3442, 0.8689], ["O", 0.0621, 0.6785, 0.6504], ["Si", 0.1689, 0.1696, 0.9555], ["O", 0.3626, 0.3848, 0.6566], ["O", 0.4761, 0.3008, 0.838], ["O", 0.7271, 0.3882, 0.8687], ["B", 0.6141, 0.7496, 0.7539], ["O", 0.9524, 0.2714, 0.7851], ["O", 0.9474, 0.1414, 0.8301], ["B", 0.3886, 0.1632, 0.8486], ["O", 0.0894, 0.0471, 0.6931], ["O", 0.9651, 0.116, 0.6501], ["O", 0.2928, 0.7099, 0.7191], ["B", 0.6637, 0.3769, 0.6633], ["O", 0.9853, 0.4945, 0.6099], ["O", 0.1011, 0.7197, 0.8119], ["O", 0.5604, 0.8781, 0.7032], ["O", 0.0933, 0.6848, 0.7551], ["B", 0.4612, 0.0958, 0.7225], ["Si", 0.6875, 0.516, 0.9531], ["Si", 0.832, 0.3208, 0.7913], ["O", 0.295, 0.0451, 0.8346], ["O", 0.6722, 0.2832, 0.6084], ["Si", 0.4447, 0.8713, 0.8414], ["O", 0.2121, 0.1668, 0.7438], ["Si", 0.6916, 0.8495, 0.933], ["O", 0.8816, 0.2504, 0.8724], ["O", 0.0578, 0.8868, 0.9086], ["O", 0.6978, 0.6973, 0.8704], ["Si", 0.4785, 0.4758, 0.6819], ["O", 0.4902, 0.4864, 0.6094], ["O", 0.0181, 0.5288, 0.9657], ["O", 0.6674, 0.7319, 0.7784], ["O", 0.3402, 0.2027, 0.6108], ["O", 0.0365, 0.515, 0.709], ["O", 0.8447, 0.2881, 0.7323], ["O", 0.1194, 0.8131, 0.7072], ["O", 0.865, 0.1562, 0.6089], ["Si", 0.9605, 0.0752, 0.6827], ["O", 0.6775, 0.3664, 0.9653], ["Si", 0.2799, 0.3434, 0.7371], ["O", 0.505, 0.7814, 0.7551], ["Si", 0.6324, 0.6013, 0.8984], ["O", 0.8251, 0.6558, 0.9676], ["O", 0.0262, 0.0252, 0.9681], ["Si", 0.1605, 0.8231, 0.8996], ["O", 0.5799, 0.2315, 0.6568], ["O", 0.1881, 0.8513, 0.6094], ["O", 0.5877, 0.6936, 0.9183], ["O", 0.8022, 0.4571, 0.6532], ["O", 0.1566, 0.1909, 0.7976], ["B", 0.9349, 0.0927, 0.6228], ["Si", 0.0029, 0.664, 0.7836], ["O", 0.9255, 0.761, 0.7816], ["Si", 0.0161, 0.0115, 0.9077], ["O", 0.0987, 0.7643, 0.8684], ["Si", 0.6977, 0.818, 0.8493], ["O", 0.0022, 0.5061, 0.8486], ["O", 0.5961, 0.2173, 0.7242], ["O", 0.1998, 0.3439, 0.61], ["O", 0.5501, 0.8028, 0.8359], ["O", 0.4361, 0.1703, 0.8769], ["O", 0.6081, 0.4395, 0.6801], ["O", 0.35, 0.1046, 0.7861], ["O", 0.3147, 0.1732, 0.967], ["O", 0.9791, 0.2222, 0.6973], ["Si", 0.2112, 0.8263, 0.6425], ["O", 0.0224, 0.0896, 0.8781], ["Si", 0.8497, 0.3589, 0.8537], ["Si", 0.9889, 0.1511, 0.7978], ["O", 0.6914, 0.236, 0.7708], ["O", 0.4373, 0.9771, 0.738], ["O", 0.3278, 0.9417, 0.9033], ["O", 0.5593, 0.653, 0.679]]}, "structure_after_r2scan": {"lattice_angstrom": [[9.228, 5.328, 0.0], [-9.228, 5.328, 0.0], [0.0, 0.0, 47.616]], "sites_fractional": [["Si", 0.9984, 0.497, 0.5759], ["Si", 0.1709, 0.8349, 0.5761], ["Si", 0.9976, 0.9989, 0.5748], ["Si", 0.1724, 0.3358, 0.5756], ["Si", 0.3393, 0.6717, 0.5751], ["Si", 0.3337, 0.1703, 0.5759], ["Si", 0.503, 0.4997, 0.5754], ["Si", 0.6614, 0.8349, 0.5766], ["Si", 0.4995, 0.0014, 0.5715], ["Si", 0.6682, 0.3227, 0.5752], ["Si", 0.8373, 0.6623, 0.5776], ["Si", 0.8405, 0.1622, 0.575], ["C", 0.1669, 0.6655, 0.5632], ["C", 0.3328, 0.0034, 0.562], ["C", 0.1665, 0.1663, 0.5622], ["C", 0.3371, 0.5025, 0.5622], ["C", 0.5004, 0.8355, 0.5604], ["C", 0.5041, 0.3323, 0.5626], ["C", 0.6706, 0.6686, 0.5649], ["C", 0.8311, 0.9948, 0.5614], ["C", 0.6723, 0.1627, 0.5611], ["C", 0.8315, 0.4955, 0.5626], ["C", 0.0014, 0.8319, 0.5637], ["C", 0.0039, 0.3338, 0.5631], ["Si", 0.1665, 0.6662, 0.5231], ["Si", 0.3324, 0.0008, 0.5224], ["Si", 0.1667, 0.1666, 0.5227], ["Si", 0.3337, 0.5005, 0.5227], ["Si", 0.5004, 0.8336, 0.5218], ["Si", 0.5009, 0.3331, 0.5228], ["Si", 0.6678, 0.6673, 0.5236], ["Si", 0.8321, 0.9986, 0.5224], ["Si", 0.6683, 0.166, 0.522], ["Si", 0.8325, 0.4991, 0.5229], ["Si", 0.9999, 0.8327, 0.5233], ["Si", 0.001, 0.3336, 0.5229], ["C", 0.1667, 0.5, 0.5095], ["C", 0.3333, 0.8333, 0.5095], ["C", 0.1667, 1.0, 0.5095], ["C", 0.3333, 0.3333, 0.5095], ["C", 0.5, 0.6667, 0.5095], ["C", 0.5, 0.1667, 0.5095], ["C", 0.6667, 0.5, 0.5095], ["C", 0.8333, 0.8333, 0.5095], ["C", 0.6667, 1.0, 0.5095], ["C", 0.8333, 0.3333, 0.5095], ["C", 0.0, 0.6667, 0.5095], ["C", 0.0, 0.1667, 0.5095], ["Si", 0.1667, 0.5, 0.4698], ["Si", 0.3333, 0.8333, 0.4698], ["Si", 0.1667, 1.0, 0.4698], ["Si", 0.3333, 0.3333, 0.4698], ["Si", 0.5, 0.6667, 0.4698], ["Si", 0.5, 0.1667, 0.4698], ["Si", 0.6667, 0.5, 0.4698], ["Si", 0.8333, 0.8333, 0.4698], ["Si", 0.6667, 1.0, 0.4698], ["Si", 0.8333, 0.3333, 0.4698], ["Si", 0.0, 0.6667, 0.4698], ["Si", 0.0, 0.1667, 0.4698], ["C", 0.1667, 0.6667, 0.4565], ["C", 0.3333, 0.0, 0.4565], ["C", 0.1667, 0.1667, 0.4565], ["C", 0.3333, 0.5, 0.4565], ["C", 0.5, 0.8333, 0.4565], ["C", 0.5, 0.3333, 0.4565], ["C", 0.6667, 0.6667, 0.4565], ["C", 0.8333, 0.0, 0.4565], ["C", 0.6667, 0.1667, 0.4565], ["C", 0.8333, 0.5, 0.4565], ["C", 0.0, 0.8333, 0.4565], ["C", 0.0, 0.3333, 0.4565], ["Si", 0.1667, 0.6667, 0.4169], ["Si", 0.3333, 0.0, 0.4169], ["Si", 0.1667, 0.1667, 0.4169], ["Si", 0.3333, 0.5, 0.4169], ["Si", 0.5, 0.8333, 0.4169], ["Si", 0.5, 0.3333, 0.4169], ["Si", 0.6667, 0.6667, 0.4169], ["Si", 0.8333, 0.0, 0.4169], ["Si", 0.6667, 0.1667, 0.4169], ["Si", 0.8333, 0.5, 0.4169], ["Si", 0.0, 0.8333, 0.4169], ["Si", 0.0, 0.3333, 0.4169], ["C", 1.0, 0.5, 0.4038], ["C", 0.1667, 0.8333, 0.4038], ["C", 0.0, 0.0, 0.4038], ["C", 0.1667, 0.3333, 0.4038], ["C", 0.3333, 0.6667, 0.4038], ["C", 0.3333, 0.1667, 0.4038], ["C", 0.5, 0.5, 0.4038], ["C", 0.6667, 0.8333, 0.4038], ["C", 0.5, 1.0, 0.4038], ["C", 0.6667, 0.3333, 0.4038], ["C", 0.8333, 0.6667, 0.4038], ["C", 0.8333, 0.1667, 0.4038], ["Si", 1.0, 0.5, 0.364], ["Si", 0.1667, 0.8333, 0.364], ["Si", 0.0, 0.0, 0.364], ["Si", 0.1667, 0.3333, 0.364], ["Si", 0.3333, 0.6667, 0.364], ["Si", 0.3333, 0.1667, 0.364], ["Si", 0.5, 0.5, 0.364], ["Si", 0.6667, 0.8333, 0.364], ["Si", 0.5, 1.0, 0.364], ["Si", 0.6667, 0.3333, 0.364], ["Si", 0.8333, 0.6667, 0.364], ["Si", 0.8333, 0.1667, 0.364], ["C", 0.1667, 0.6667, 0.3508], ["C", 0.3333, 0.0, 0.3508], ["C", 0.1667, 0.1667, 0.3508], ["C", 0.3333, 0.5, 0.3508], ["C", 0.5, 0.8333, 0.3508], ["C", 0.5, 0.3333, 0.3508], ["C", 0.6667, 0.6667, 0.3508], ["C", 0.8333, 0.0, 0.3508], ["C", 0.6667, 0.1667, 0.3508], ["C", 0.8333, 0.5, 0.3508], ["C", 0.0, 0.8333, 0.3508], ["C", 0.0, 0.3333, 0.3508], ["H", 0.1667, 0.6667, 0.3283], ["H", 0.3333, 0.0, 0.3283], ["H", 0.1667, 0.1667, 0.3283], ["H", 0.3333, 0.5, 0.3283], ["H", 0.5, 0.8333, 0.3283], ["H", 0.5, 0.3333, 0.3283], ["H", 0.6667, 0.6667, 0.3283], ["H", 0.8333, 0.0, 0.3283], ["H", 0.6667, 0.1667, 0.3283], ["H", 0.8333, 0.5, 0.3283], ["H", 0.0, 0.8333, 0.3283], ["H", 0.0, 0.3333, 0.3283], ["Si", 0.9998, 0.5028, 0.0003], ["Si", 0.1644, 0.8327, 0.001], ["Si", 0.0004, 0.0033, 0.0018], ["Si", 0.1647, 0.3327, 0.0002], ["Si", 0.3288, 0.6682, 0.999], ["Si", 0.3313, 0.1682, 0.0012], ["Si", 0.5038, 0.5012, 0.9995], ["Si", 0.668, 0.8314, 0.0001], ["Si", 0.4965, 0.0029, 0.9995], ["Si", 0.6669, 0.3373, 0.0003], ["Si", 0.8336, 0.6679, 0.0019], ["Si", 0.8196, 0.1636, 0.9962], ["C", 0.1657, 0.667, 0.0146], ["C", 0.3309, 0.0005, 0.0131], ["C", 0.1663, 0.1693, 0.0151], ["C", 0.3342, 0.5023, 0.0113], ["C", 0.4993, 0.8344, 0.0115], ["C", 0.4992, 0.3337, 0.0134], ["C", 0.6659, 0.6669, 0.0143], ["C", 0.8307, 0.0031, 0.012], ["C", 0.6631, 0.1687, 0.0127], ["C", 0.8338, 0.5007, 0.014], ["C", 0.9991, 0.8351, 0.0136], ["C", 0.9938, 0.3304, 0.0108], ["Si", 0.1666, 0.6666, 0.0533], ["Si", 0.333, 1.0, 0.0528], ["Si", 0.1668, 0.1673, 0.0536], ["Si", 0.3339, 0.5006, 0.0522], ["Si", 0.4996, 0.8332, 0.0521], ["Si", 0.4999, 0.3333, 0.0529], ["Si", 0.6662, 0.6664, 0.0532], ["Si", 0.8327, 0.0014, 0.0523], ["Si", 0.6665, 0.1673, 0.0525], ["Si", 0.8335, 0.4998, 0.0532], ["Si", 0.9998, 0.8333, 0.0532], ["Si", 0.9978, 0.3317, 0.0519], ["C", 0.1667, 0.5, 0.066], ["C", 0.3333, 0.8333, 0.066], ["C", 0.1667, 1.0, 0.066], ["C", 0.3333, 0.3333, 0.066], ["C", 0.5, 0.6667, 0.066], ["C", 0.5, 0.1667, 0.066], ["C", 0.6667, 0.5, 0.066], ["C", 0.8333, 0.8333, 0.066], ["C", 0.6667, 1.0, 0.066], ["C", 0.8333, 0.3333, 0.066], ["C", 0.0, 0.6667, 0.066], ["C", 0.0, 0.1667, 0.066], ["Si", 0.1667, 0.5, 0.1058], ["Si", 0.3333, 0.8333, 0.1058], ["Si", 0.1667, 1.0, 0.1058], ["Si", 0.3333, 0.3333, 0.1058], ["Si", 0.5, 0.6667, 0.1058], ["Si", 0.5, 0.1667, 0.1058], ["Si", 0.6667, 0.5, 0.1058], ["Si", 0.8333, 0.8333, 0.1058], ["Si", 0.6667, 1.0, 0.1058], ["Si", 0.8333, 0.3333, 0.1058], ["Si", 0.0, 0.6667, 0.1058], ["Si", 0.0, 0.1667, 0.1058], ["C", 0.1667, 0.6667, 0.119], ["C", 0.3333, 0.0, 0.119], ["C", 0.1667, 0.1667, 0.119], ["C", 0.3333, 0.5, 0.119], ["C", 0.5, 0.8333, 0.119], ["C", 0.5, 0.3333, 0.119], ["C", 0.6667, 0.6667, 0.119], ["C", 0.8333, 0.0, 0.119], ["C", 0.6667, 0.1667, 0.119], ["C", 0.8333, 0.5, 0.119], ["C", 0.0, 0.8333, 0.119], ["C", 0.0, 0.3333, 0.119], ["Si", 0.1667, 0.6667, 0.1586], ["Si", 0.3333, 0.0, 0.1586], ["Si", 0.1667, 0.1667, 0.1586], ["Si", 0.3333, 0.5, 0.1586], ["Si", 0.5, 0.8333, 0.1586], ["Si", 0.5, 0.3333, 0.1586], ["Si", 0.6667, 0.6667, 0.1586], ["Si", 0.8333, 0.0, 0.1586], ["Si", 0.6667, 0.1667, 0.1586], ["Si", 0.8333, 0.5, 0.1586], ["Si", 0.0, 0.8333, 0.1586], ["Si", 0.0, 0.3333, 0.1586], ["C", 1.0, 0.5, 0.1717], ["C", 0.1667, 0.8333, 0.1717], ["C", 0.0, 0.0, 0.1717], ["C", 0.1667, 0.3333, 0.1717], ["C", 0.3333, 0.6667, 0.1717], ["C", 0.3333, 0.1667, 0.1717], ["C", 0.5, 0.5, 0.1717], ["C", 0.6667, 0.8333, 0.1717], ["C", 0.5, 1.0, 0.1717], ["C", 0.6667, 0.3333, 0.1717], ["C", 0.8333, 0.6667, 0.1717], ["C", 0.8333, 0.1667, 0.1717], ["Si", 1.0, 0.5, 0.2115], ["Si", 0.1667, 0.8333, 0.2115], ["Si", 0.0, 0.0, 0.2115], ["Si", 0.1667, 0.3333, 0.2115], ["Si", 0.3333, 0.6667, 0.2115], ["Si", 0.3333, 0.1667, 0.2115], ["Si", 0.5, 0.5, 0.2115], ["Si", 0.6667, 0.8333, 0.2115], ["Si", 0.5, 1.0, 0.2115], ["Si", 0.6667, 0.3333, 0.2115], ["Si", 0.8333, 0.6667, 0.2115], ["Si", 0.8333, 0.1667, 0.2115], ["C", 0.1667, 0.6667, 0.2248], ["C", 0.3333, 0.0, 0.2248], ["C", 0.1667, 0.1667, 0.2248], ["C", 0.3333, 0.5, 0.2248], ["C", 0.5, 0.8333, 0.2248], ["C", 0.5, 0.3333, 0.2248], ["C", 0.6667, 0.6667, 0.2248], ["C", 0.8333, 0.0, 0.2248], ["C", 0.6667, 0.1667, 0.2248], ["C", 0.8333, 0.5, 0.2248], ["C", 0.0, 0.8333, 0.2248], ["C", 0.0, 0.3333, 0.2248], ["H", 0.1667, 0.6667, 0.2472], ["H", 0.3333, 0.0, 0.2472], ["H", 0.1667, 0.1667, 0.2472], ["H", 0.3333, 0.5, 0.2472], ["H", 0.5, 0.8333, 0.2472], ["H", 0.5, 0.3333, 0.2472], ["H", 0.6667, 0.6667, 0.2472], ["H", 0.8333, 0.0, 0.2472], ["H", 0.6667, 0.1667, 0.2472], ["H", 0.8333, 0.5, 0.2472], ["H", 0.0, 0.8333, 0.2472], ["H", 0.0, 0.3333, 0.2472], ["Si", 0.4952, 0.8597, 0.6261], ["O", 0.8874, 0.9759, 0.7819], ["Si", 0.3422, 0.3443, 0.6233], ["O", 0.3011, 0.6686, 0.9647], ["O", 0.161, 0.8136, 0.9669], ["O", 0.6224, 0.0122, 0.6453], ["O", 0.3345, 0.0594, 0.7088], ["O", 0.3612, 0.362, 0.7671], ["O", 0.7966, 0.9028, 0.6867], ["Si", 0.1159, 0.6624, 0.8441], ["O", 0.8533, 0.6459, 0.6118], ["O", 0.6698, 0.728, 0.7297], ["O", 0.5084, 0.4277, 0.8878], ["B", 0.463, 0.0298, 0.892], ["O", 0.2099, 0.9444, 0.6614], ["O", 0.1437, 0.1486, 0.9226], ["Si", 0.6199, 0.0708, 0.9412], ["Si", 0.9858, 0.3299, 0.7196], ["Si", 0.2671, 0.1876, 0.7763], ["O", 0.1671, 0.3121, 0.9661], ["O", 0.3699, 0.3985, 0.7108], ["Si", 0.896, 0.0972, 0.863], ["O", 0.424, 0.9442, 0.8122], ["O", 0.8861, 0.4714, 0.7864], ["O", 0.7499, 0.9458, 0.868], ["O", 0.3694, 0.7059, 0.6083], ["Si", 0.9184, 0.5645, 0.6318], ["O", 0.5374, 0.5035, 0.9655], ["O", 0.5716, 0.1253, 0.913], ["Si", 0.1558, 0.6702, 0.953], ["O", 0.7977, 0.8035, 0.8253], ["O", 0.6175, 0.935, 0.9262], ["O", 0.8545, 0.9212, 0.9213], ["O", 0.5011, 0.9765, 0.8671], ["Si", 0.1767, 0.9537, 0.6942], ["O", 0.9822, 0.0089, 0.6088], ["O", 0.6345, 0.8472, 0.6103], ["Si", 0.8145, 0.8069, 0.7916], ["O", 0.3612, 0.8244, 0.6491], ["O", 0.1349, 0.6769, 0.9198], ["B", 0.6924, 0.2174, 0.7443], ["O", 0.7173, 0.5426, 0.9202], ["O", 0.7757, 0.2722, 0.8251], ["O", 0.2862, 0.7126, 0.8459], ["Si", 0.4273, 0.8059, 0.7291], ["Si", 0.6437, 0.7803, 0.699], ["O", 0.6835, 0.8213, 0.9666], ["O", 0.4916, 0.0046, 0.607], ["O", 0.4951, 0.0172, 0.9654], ["O", 0.7738, 0.1491, 0.9616], ["O", 0.1332, 0.3626, 0.7369], ["Si", 0.6071, 0.1423, 0.6312], ["Si", 0.1104, 0.6577, 0.7223], ["B", 0.3543, 0.0219, 0.8094], ["Si", 0.5583, 0.3317, 0.8704], ["O", 0.0593, 0.6699, 0.6504], ["Si", 0.1676, 0.1672, 0.9554], ["O", 0.3575, 0.3703, 0.6566], ["O", 0.4811, 0.2923, 0.8388], ["O", 0.726, 0.3753, 0.8705], ["B", 0.5986, 0.7239, 0.7541], ["O", 0.9418, 0.2502, 0.7859], ["O", 0.9317, 0.1163, 0.8304], ["B", 0.3897, 0.1544, 0.8488], ["O", 0.0745, 0.0269, 0.6937], ["O", 0.9537, 0.1023, 0.6507], ["O", 0.2725, 0.6869, 0.7172], ["B", 0.6597, 0.3696, 0.664], ["O", 0.9785, 0.4876, 0.61], ["O", 0.0885, 0.7005, 0.8125], ["O", 0.5465, 0.8559, 0.7043], ["O", 0.0859, 0.6688, 0.7557], ["B", 0.442, 0.0641, 0.7252], ["Si", 0.6871, 0.5122, 0.9535], ["Si", 0.8236, 0.3016, 0.7925], ["O", 0.2942, 0.0382, 0.8346], ["O", 0.6678, 0.279, 0.6087], ["Si", 0.4407, 0.8616, 0.8412], ["O", 0.1939, 0.1488, 0.7445], ["Si", 0.691, 0.8415, 0.9331], ["O", 0.8771, 0.233, 0.8732], ["O", 0.0639, 0.8822, 0.9093], ["O", 0.6829, 0.675, 0.8696], ["Si", 0.4681, 0.4573, 0.6827], ["O", 0.4863, 0.4817, 0.6097], ["O", 0.0172, 0.5246, 0.9661], ["O", 0.6535, 0.7149, 0.7791], ["O", 0.3381, 0.1975, 0.6106], ["O", 0.0122, 0.491, 0.7105], ["O", 0.8268, 0.2603, 0.7337], ["O", 0.096, 0.7891, 0.7076], ["O", 0.8622, 0.1525, 0.6093], ["Si", 0.947, 0.0566, 0.683], ["O", 0.6772, 0.363, 0.9655], ["Si", 0.2644, 0.3252, 0.7375], ["O", 0.476, 0.7349, 0.754], ["Si", 0.6261, 0.5889, 0.899], ["O", 0.824, 0.6525, 0.9677], ["O", 0.0256, 0.0233, 0.9681], ["Si", 0.1608, 0.8129, 0.8998], ["O", 0.5821, 0.2245, 0.6573], ["O", 0.1873, 0.848, 0.6099], ["O", 0.5848, 0.6861, 0.9182], ["O", 0.796, 0.4578, 0.6536], ["O", 0.1462, 0.1721, 0.7986], ["B", 0.9298, 0.0858, 0.623], ["Si", 0.9926, 0.6441, 0.784], ["O", 0.9093, 0.7352, 0.7817], ["Si", 0.0162, 0.0019, 0.9081], ["O", 0.0948, 0.7535, 0.8687], ["Si", 0.6893, 0.8012, 0.8492], ["O", 0.0007, 0.4922, 0.8503], ["O", 0.5763, 0.186, 0.7271], ["O", 0.1972, 0.3394, 0.6101], ["O", 0.5463, 0.7936, 0.8354], ["O", 0.4326, 0.1574, 0.8773], ["O", 0.599, 0.4227, 0.6822], ["O", 0.3416, 0.0915, 0.7859], ["O", 0.3135, 0.1714, 0.9668], ["O", 0.9637, 0.2008, 0.6983], ["Si", 0.2085, 0.8183, 0.6426], ["O", 0.0181, 0.0739, 0.878], ["Si", 0.8473, 0.345, 0.8551], ["Si", 0.9777, 0.1294, 0.7984], ["O", 0.6795, 0.2128, 0.773], ["O", 0.4199, 0.9442, 0.7402], ["O", 0.3293, 0.9274, 0.9031], ["O", 0.5478, 0.6341, 0.6801]]}, "definitions": "The barrier for holes is the channel's valence edge less the insulator's, and that for electrons is the insulator's conduction edge less the channel's. By our own rule, the glass's valence edge passes over one filled level for every 20 anions, which in oxides usually puts it 0.2 to 0.7 eV under the highest, and with nitrogen can put it further. Its conduction edge passes over up to as many empty levels that are spread over fewer than ten atoms.", "run_times": ["r²SCAN and HSE06 on the channel's crystal (8 atoms): 8 s on 16 vCPUs (Intel Xeon).", "melt, quench and vibrations of the glass with PET-MAD, 6 runs (116 atoms): 1,017 to 2,958 s each on 4 vCPUs (AMD EPYC, Intel Xeon).", "r²SCAN relaxation of the glass in the DFT code, 6 runs (116 atoms): 87 to 425 s each on 16 vCPUs (AMD EPYC, Intel Xeon).", "levels of the glass in the DFT code, once with HSE06 and twice with dielectric-dependent PBE0, 6 runs (116 atoms): 215 to 599 s each on 16 vCPUs (AMD EPYC, Intel Xeon).", "melt and quench of the insulator on the channel with PET-MAD, 10 runs (296 atoms): 900 to 2,930 s each on 16 vCPUs (AMD EPYC, Intel Xeon).", "r²SCAN relaxation of the stack in the DFT code, 10 runs (392 atoms): 201 to 431 s each on 16 vCPUs (Intel Xeon)."]}